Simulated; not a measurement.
{"formula": "Ag2B2Se3S", "space_group": "C2", "property": "relaxed structure and formation energy", "method": {"name": "r²SCAN", "program": "dft", "known_error": "On compounds other than oxides and halides in our tests, it missed measured formation enthalpies by 0.06 eV per atom and volumes by 1.6% on average. Its competing phases and elements may have used any of our builds. Put on one zero, their energies agreed within 0.13 meV per atom in nine of ten, but about one magnetic run in fifty ended in another state."}, "notes": ["The hull is built from a list of measured and predicted phases of these elements, in the same method. Most of those were relaxed by a learned potential and then loosely by DFT, which in a few left the potential's cell as it was.", "In our tests the cohesive energies of 22 transition metals missed by 0.4 eV per atom on average, and a compound carries its elements' errors in proportion.", "A label such as Se1 counts that element's sites, in the structure's order.", "Our list of phases has no other structure of this formula, so none was compared.", "r²SCAN puts Cu's and Ag's filled d levels too high, so such a compound's gap is typically 0.6 to 1.1 eV too narrow, and can close."], "caution": "Some of these results are doubtful; see the notes after them.", "values": {"formation_energy_eV_per_atom": -0.178, "energy_above_hull_meV_per_atom": 64, "cohesive_energy_eV_per_atom": 3.76, "band_gap_eV": 2.07, "gap_is_direct": true, "least_direct_gap_eV": 2.07, "density_g_per_cm3": 5.75, "volume_Å3_per_atom": 18.28, "magnetic_order": "none", "dimensions_of_bonding": 3, "is_polar": true, "nearest_neighbours_Å": {"B–S": 1.92, "B–Se": 2.09, "Ag–S": 2.58}, "neighbours": {"Ag": "1 S at 2.58 Å, 3 Se (1 at 2.61, 1 at 2.67 and 1 at 2.70 Å) and 1 Ag at 3.20 Å [AgSSe₃, with angles of 91 to 134°]", "B": "1 S at 1.92 Å and 3 Se (1 at 2.09 and 2 at 2.10 Å)", "Se1": "2 B at 2.10 Å (126° apart) and 2 Ag at 2.67 Å", "Se2": "2 B at 2.09 and 2.10 Å (124° apart) and 2 Ag at 2.61 and 2.70 Å", "S": "2 B at 1.92 Å (122° apart) and 2 Ag at 2.58 Å"}, "lowest_mixture_of_other_formulas": [{"formula": "Ag8BSe6", "space_group": "Pmn2_1", "share_of_atoms": 0.469, "formation_energy_eV_per_atom": -0.145, "structure_is_by_analogy": true}, {"formula": "BSe2", "space_group": "P2_1/c", "share_of_atoms": 0.281, "formation_energy_eV_per_atom": -0.194, "structure_is_from": "the Materials Project"}, {"formula": "BS", "space_group": "C2/m", "share_of_atoms": 0.25, "formation_energy_eV_per_atom": -0.479, "structure_is_from": "our own calculations"}], "energy_above_that_mixture_meV_per_atom": 64}, "structure": {"cell": {"a": 10.327, "b": 5.816, "c": 5.63, "beta": 120.14}, "sites": [["Ag", "4c", 0.1112, 0, 0.8799], ["B", "4c", 0.1215, 0.4686, 0.3835], ["Se", "2a", 0, 0.6316, 0], ["Se", "4c", 0.2601, 0.2323, 0.3364], ["S", "2b", 0, 0.3084, 0.5]], "relaxed_in": "r²SCAN", "before_relaxation": {"source": "a guess, made by putting other elements into a known structure and scaling its cell", "space_group": "C2", "cell": {"a": 11.462, "b": 5.498, "c": 5.464, "beta": 118.05}, "sites": [["Ag", "4c", 0.1213, 0, 0.8629], ["B", "4c", 0.1218, 0.4833, 0.3805], ["Se", "2a", 0, 0.7076, 0], ["Se", "4c", 0.2496, 0.2397, 0.2788], ["S", "2b", 0, 0.274, 0.5]]}}, "notes_on_the_results": {"notes": ["DFT reaches this structure both by itself and after a learned potential has taken the relaxation's first steps. No distortion of lower symmetry was looked for, except any that an order of spins or orbitals brings, so the crystal may be unstable against one.", "The crystal's relaxation moved far from the starting structure.", "Through its 3 Se and 1 S, Ag shares corners with 4 Ag (Ag–Se/S–Ag 73 to 92°) and 8 B. Through its 3 Se and 1 S, B shares corners with 8 Ag and 4 B (B–S/Se–B 122 to 126°).", "The formation energy is relative to fcc Ag, α-rhombohedral B, trigonal Se and orthorhombic S₈.", "No moments survive from a start with parallel spins.", "The band gap is direct, at Γ."]}, "run_times": {"relaxation_and_ground_state": ["The learned potential PET-MAD, first guess at the structure, which DFT may not use (8 atoms): 11 s on 4 vCPUs (AMD EPYC).", "r²SCAN single point, 3 runs (8 atoms): from 10 s (60 k-points, spin-polarised) to 14 s (280 k-points) on 4 vCPUs (AMD EPYC), summing to 36 s.", "r²SCAN relaxation, 3 runs (8 atoms): from 7 s (48 k-points, 2 steps) to 15 s (4×4×4 k-mesh, 6 steps) on 4 vCPUs (AMD EPYC), summing to 34 s.", "r²SCAN single point with band energies, 3 runs (8 atoms, 4×4×4 k-mesh): from 9 s (bands at 29 k-points) to 14 s (bands at 112 k-points) on 4 vCPUs (AMD EPYC), summing to 33 s.", "Together these used 7.6 vCPU-minutes."]}}